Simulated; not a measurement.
{"subject": "A step of wet etching: the Si–N bond of Si(OH)₃–NHSiH₃, attacked in water by F⁻, with 6 further water molecules", "context": "The cluster is a free molecule that stands for one site of silicon nitride, with no lattice to hold it. The etchant is met in ammonium fluoride and buffered HF. Clusters and etchants are crossed systematically, so this needn't be a workable etch, and one step's rate isn't a film's etch rate.", "cluster_smiles": "O[Si:1](O)(O)[NH:2][SiH3]", "etchant_smiles": "[F-:3]", "numbered_atoms": "1 is the centre, 2 leaves it, and 3 or an atom like it attacks. Protons on N, O, S and halogens are free to move, so the names are of the starting forms.", "total_charge": -1, "method": {"search": "A learned potential (OrbMol-v2), with a correction for the solvent that we fitted to DFT, searched at random for the complexes, intermediates and saddles, with protons passing directly or by way of the other molecules. It kept only paths on which the named etchant breaks the named bond, though a water may bind the centre too, and which leave the cluster's other bonds whole. So an attack by another of the molecules, on another bond or on a capping group may be faster. Most of that search ran on a quicker network that we taught to copy the potential, which then refined the lowest. All structures are closed shells, so no path by way of radicals, or of the solid's own electrons and holes, was searched.", "structures_and_vibrations": "B3LYP-D4 in PySCF, in a C-PCM continuum of water with SMD's radii (but at least 2 Å for metals), then converged the lowest candidates, followed each saddle downhill to both its ends by relaxations in short steps, and gave the vibrations, by differences of its forces. Its basis is def2-SVP on H to F, and def2-TZVP on heavier atoms without the main groups' f functions, with diffuse functions on N, chalcogens and halogens. Every structure, vibration and energy here is from DFT or beyond. ", "energies": "Final energies are single points by PySCF, in the def2-TZVPD basis with density fitting, in SMD's continuum of water at 25 °C, with SMD18's radii for Br and I and at least 2 Å for each metal. Elements past Kr have def2's scalar-relativistic core potentials, and there is no other relativity, no spin–orbit coupling and no counterpoise correction. The second continuum is C-PCM, with 1.2 times the van der Waals radii (1.32 Å for H, and at least 2.4 Å for metals) and no surface tensions. The values in a vacuum are on the same structures. There most ions with two or more negative charges don't bind their last electrons, which only the basis holds in. CCSD(T) is a composite estimate of its basis limit in a vacuum, with ωB97M-V's solvation energy added: Hartree–Fock in quadruple zeta, MP2's correlation extrapolated from triple and quadruple zeta (both by PySCF), and Psi4's DLPNO-CCSD(T) less its local MP2 in triple zeta, with its normal cut-offs, but for a tight one on pairs and looser ones on triples. The bases are jun-cc-pV(n+d)Z for H, B to F and Al to Cl, cc-pwCVnZ for the d block, and aug-cc-pwCVnZ less its highest diffuse shell for the heavier p block, with core potentials from Cu on. The d block's outer cores and the heavier p block's d shells are correlated, and other cores are frozen. On 14 small reactions of ours, the local approximation was 0.014 eV (0.6% of their mean size) from canonical CCSD(T) on average, and at most 0.04 eV (3%), and bound every complex a little too weakly.", "charges_and_bond_orders": "Charges, Wiberg's bond orders (both in intrinsic atomic orbitals) and frontier levels are ωB97M-V's in SMD. Atoms are numbered by their lines in that point's own structure, and angles are in degrees.", "free_energies": "A free energy adds to each method's energy the zero-point and thermal terms of a rigid rotor and harmonic oscillator, with Grimme's free-rotor entropy for soft modes, at 1 mol/L. Each state is the lowest arrangement that was found for it, with no symmetry number or entropy of conformers, so values are for one bond. Changes of conformer and of hydrogen bonds, the moves of protons away from an intermediate's centre or within the reactants' and products' complexes, and a metal's uptake of water are all taken to be fast.", "barriers_and_rates": "The barrier is the largest rise in free energy along the path, from the separate reactants, their complex, or any intermediate that is reached before that rise's top. B3LYP-D4, with estimated thermal terms, judges which minima off the path are so reached. But where such a minimum seemed deep enough to raise the barrier, and its way in lay within about 30 kJ/mol of that top, ωB97M-V at 25 °C settles it for all methods. Every method's barrier is along the path that is lowest by ωB97M-V, which needn't be its own lowest. Rates are Eyring's, with no tunnelling or recrossing. The continuum is that of pure water at 25 °C at every temperature, which is a rough stand-in for a hot or concentrated bath, and its own entropy is counted in the energy. Bringing molecules together costs a gas's entropy here, so a barrier from the separate reactants probably grows too fast with temperature, by roughly 15 kJ/mol in 100 K, and these rates give no reliable activation energy."}, "known_errors": "These calculations missed their check against measurements, in every method. On 31 measured rates of molecules in water, ωB97M-V's barriers are 13 kJ/mol (17%) off on average, which is over a hundredfold in rate. It orders 49 of 53 clearly different pairs of molecules' rates rightly, but its differences are about as far off as the measured ones are large. Against 19 etch rates of Si, Ge and their compounds, each taken as one site's barrier, it's 27 kJ/mol (30%) off, and orders only 16 of 21 clear pairs rightly, so it doesn't predict selectivities. Its 22 activation energies are 30 kJ/mol (51%) too low on average. No molecule tested an oxidation, fluoride's attack on Si, or any bond of Si or Ge but Si–O, and nothing tested HfO₂, ZrO₂, a low-k film or any III–V compound but AlN. For Si–N bonds, ωB97M-V's barriers are 38 kJ/mol (40%) too low on average against six etch rates of silicon nitride, and they wrongly make it faster than silica in dilute HF. In our own tests, three new searches in place of the one, with an earlier and less thorough way of following them up, moved 102 barriers by 4 kJ/mol (6%) on average, 13 of them by over 10, and by at most 26. Converging and vibrating the structures again in a triple-zeta basis on every atom moved 21 smaller cases' barriers by 1.2 kJ/mol (1.4%) on average, and by at most 4. The forces leave out the grid's response. Adding it, on a finer grid, moved 34 structures' free energies by 0.3 kJ/mol on average (0.4% of a typical barrier), and by at most 3.", "separate_reactants": {"about": "The zero of every level is the cluster alone at 1 mol/L, and the etchant together with its waters at 1 mol/L, each in the continuum. The etchant's waters are arranged as in a further search, for forms with fewer hydrogen bonds, whose softer vibrations lower the free energy. ", "cluster": {"centre": "Si2", "centre's_charge": 1.91, "centre's_neighbours": [{"atoms": "Si2–N5", "group": "NH(Si), which leaves", "length_ang": 1.702, "bond_order": 0.78, "charge": -1.22, "hydrogen_bonds_accepted": 0}, {"atoms": "Si2–O1", "group": "OH", "length_ang": 1.643, "bond_order": 0.74, "charge": -0.91, "hydrogen_bonds_accepted": 0, "angle_from_the_leaving_atom": 114}, {"atoms": "Si2–O3", "group": "OH", "length_ang": 1.643, "bond_order": 0.74, "charge": -0.91, "hydrogen_bonds_accepted": 0, "angle_from_the_leaving_atom": 103}, {"atoms": "Si2–O4", "group": "OH", "length_ang": 1.643, "bond_order": 0.74, "charge": -0.91, "hydrogen_bonds_accepted": 0, "angle_from_the_leaving_atom": 115}], "highest_filled_eV": -9.897, "lowest_empty_eV": 0.642}, "etchant_with_its_waters": {"molecules": "F⁻ + 6 H₂O", "highest_filled_eV": -11.14, "imaginary_modes_counted_as_real_per_cm": ["4i"]}}, "mechanism": "associative: the centre takes a new group, and the bond breaks afterwards", "lowest_path_found": [{"point": "the reactants' complex", "molecules": "Si₂H₇NO₃ + F⁻ + 6 H₂O", "free_energy_at_25_C_kJ_per_mol": {"ωB97M-V": 25.0, "PBE0-D3(BJ)": 13.6, "r²SCAN-D4": 11.2, "LC-ωPBE-D3(BJ)": 30.3, "ωB97M-V in C-PCM": 8.0}, "energy_without_thermal_terms_by_ωB97M-V_kJ_per_mol": -69.3, "centre": "Si2", "centre's_charge": 1.88, "centre's_neighbours": [{"atoms": "Si2–N5", "group": "NH(Si), which leaves", "length_ang": 1.708, "bond_order": 0.78, "charge": -1.2, "hydrogen_bonds_accepted": 0}, {"atoms": "Si2–O1", "group": "OH", "length_ang": 1.64, "bond_order": 0.76, "charge": -0.92, "hydrogen_bonds_accepted": 1, "angle_from_the_leaving_atom": 109}, {"atoms": "Si2–O3", "group": "OH", "length_ang": 1.648, "bond_order": 0.72, "charge": -0.91, "hydrogen_bonds_accepted": 1, "angle_from_the_leaving_atom": 107}, {"atoms": "Si2–O4", "group": "OH", "length_ang": 1.64, "bond_order": 0.76, "charge": -0.94, "hydrogen_bonds_accepted": 0, "angle_from_the_leaving_atom": 111}]}, {"point": "saddle 1", "what": "Between the two ends of its descents, Si2–F7 forms.", "unstable_mode_per_cm": "136i", "that_mode_mostly_changes": ["Si2–F7"], "free_energy_at_25_C_kJ_per_mol": {"ωB97M-V": 48.6, "PBE0-D3(BJ)": 49.5, "r²SCAN-D4": 42.3, "LC-ωPBE-D3(BJ)": 59.5, "ωB97M-V in C-PCM": 39.1}, "energy_without_thermal_terms_by_ωB97M-V_kJ_per_mol": -47.3, "centre": "Si2", "centre's_charge": 1.86, "centre's_neighbours": [{"atoms": "Si2–N5", "group": "NH(Si), which leaves", "length_ang": 1.713, "bond_order": 0.78, "charge": -1.19, "hydrogen_bonds_accepted": 0}, {"atoms": "Si2–O1", "group": "OH", "length_ang": 1.683, "bond_order": 0.67, "charge": -0.94, "hydrogen_bonds_accepted": 0, "angle_from_the_leaving_atom": 99}, {"atoms": "Si2–O3", "group": "OH", "length_ang": 1.674, "bond_order": 0.69, "charge": -0.89, "hydrogen_bonds_accepted": 1, "angle_from_the_leaving_atom": 119}, {"atoms": "Si2–O4", "group": "OH", "length_ang": 1.662, "bond_order": 0.71, "charge": -0.9, "hydrogen_bonds_accepted": 1, "angle_from_the_leaving_atom": 120}, {"atoms": "Si2–F7", "group": "F", "length_ang": 2.21, "bond_order": 0.2, "charge": -0.64, "hydrogen_bonds_accepted": 2, "angle_from_the_leaving_atom": 79}]}, {"point": "intermediate 1", "what": "an adduct", "molecules": "Si₂H₇NO₃F⁻ + 6 H₂O", "free_energy_at_25_C_kJ_per_mol": {"ωB97M-V": 39.1, "PBE0-D3(BJ)": 37.6, "r²SCAN-D4": 31.9, "LC-ωPBE-D3(BJ)": 47.6, "ωB97M-V in C-PCM": 25.6}, "energy_without_thermal_terms_by_ωB97M-V_kJ_per_mol": -57.4, "centre": "Si2", "centre's_charge": 1.85, "centre's_neighbours": [{"atoms": "Si2–N5", "group": "NH(Si), which leaves", "length_ang": 1.736, "bond_order": 0.74, "charge": -1.19, "hydrogen_bonds_accepted": 0}, {"atoms": "Si2–O1", "group": "OH", "length_ang": 1.695, "bond_order": 0.66, "charge": -0.88, "hydrogen_bonds_accepted": 1, "angle_from_the_leaving_atom": 120}, {"atoms": "Si2–O3", "group": "OH", "length_ang": 1.755, "bond_order": 0.56, "charge": -0.91, "hydrogen_bonds_accepted": 1, "angle_from_the_leaving_atom": 96}, {"atoms": "Si2–O4", "group": "OH", "length_ang": 1.698, "bond_order": 0.66, "charge": -0.89, "hydrogen_bonds_accepted": 1, "angle_from_the_leaving_atom": 119}, {"atoms": "Si2–F7", "group": "F", "length_ang": 1.783, "bond_order": 0.42, "charge": -0.62, "hydrogen_bonds_accepted": 1, "angle_from_the_leaving_atom": 88}]}, {"point": "saddle 2", "what": "Between the two ends of its descents, H28 moves from O11 to N5.", "unstable_mode_per_cm": "1022i", "that_mode_mostly_changes": ["O11–H28", "N5–H28"], "free_energy_at_25_C_kJ_per_mol": {"ωB97M-V": 66.9, "PBE0-D3(BJ)": 57.0, "r²SCAN-D4": 48.0, "LC-ωPBE-D3(BJ)": 68.7, "ωB97M-V in C-PCM": 54.7}, "energy_without_thermal_terms_by_ωB97M-V_kJ_per_mol": -21.9, "centre": "Si2", "centre's_charge": 1.88, "centre's_neighbours": [{"atoms": "Si2–N5", "group": "NH₂(Si), which leaves", "length_ang": 1.901, "bond_order": 0.5, "charge": -1.06, "hydrogen_bonds_accepted": 0}, {"atoms": "Si2–O1", "group": "OH", "length_ang": 1.689, "bond_order": 0.66, "charge": -0.88, "hydrogen_bonds_accepted": 1, "angle_from_the_leaving_atom": 88}, {"atoms": "Si2–O3", "group": "OH", "length_ang": 1.68, "bond_order": 0.71, "charge": -0.92, "hydrogen_bonds_accepted": 0, "angle_from_the_leaving_atom": 89}, {"atoms": "Si2–O4", "group": "OH", "length_ang": 1.68, "bond_order": 0.68, "charge": -0.89, "hydrogen_bonds_accepted": 1, "angle_from_the_leaving_atom": 93}, {"atoms": "Si2–F7", "group": "F", "length_ang": 1.731, "bond_order": 0.49, "charge": -0.65, "hydrogen_bonds_accepted": 0, "angle_from_the_leaving_atom": 178}], "other_changing_bonds": [{"atoms": "N5–H28", "length_ang": 1.274, "bond_order": 0.45}, {"atoms": "O11–H28", "length_ang": 1.242, "bond_order": 0.4}]}, {"point": "intermediate 2", "what": "an adduct", "molecules": "Si₂H₈NO₃F + OH⁻ + 5 H₂O", "free_energy_at_25_C_kJ_per_mol": {"ωB97M-V": 60.0, "PBE0-D3(BJ)": 54.2, "r²SCAN-D4": 43.6, "LC-ωPBE-D3(BJ)": 65.3, "ωB97M-V in C-PCM": 45.8}, "energy_without_thermal_terms_by_ωB97M-V_kJ_per_mol": -37.4, "centre": "Si2", "centre's_charge": 1.89, "centre's_neighbours": [{"atoms": "Si2–N5", "group": "NH₂(Si), which leaves", "length_ang": 2.034, "bond_order": 0.38, "charge": -0.95, "hydrogen_bonds_accepted": 0}, {"atoms": "Si2–O1", "group": "OH", "length_ang": 1.666, "bond_order": 0.71, "charge": -0.92, "hydrogen_bonds_accepted": 1, "angle_from_the_leaving_atom": 86}, {"atoms": "Si2–O3", "group": "OH", "length_ang": 1.673, "bond_order": 0.7, "charge": -0.91, "hydrogen_bonds_accepted": 0, "angle_from_the_leaving_atom": 85}, {"atoms": "Si2–O4", "group": "OH", "length_ang": 1.654, "bond_order": 0.73, "charge": -0.93, "hydrogen_bonds_accepted": 1, "angle_from_the_leaving_atom": 89}, {"atoms": "Si2–F7", "group": "F", "length_ang": 1.702, "bond_order": 0.52, "charge": -0.64, "hydrogen_bonds_accepted": 0, "angle_from_the_leaving_atom": 177}]}, {"point": "saddle 3", "what": "Between the two ends of its descents, H16 moves from O4 to O11.", "unstable_mode_per_cm": "525i", "that_mode_mostly_changes": ["O11–H16", "O4–H16"], "free_energy_at_25_C_kJ_per_mol": {"ωB97M-V": 56.5, "PBE0-D3(BJ)": 50.2, "r²SCAN-D4": 39.7, "LC-ωPBE-D3(BJ)": 58.8, "ωB97M-V in C-PCM": 47.6}, "energy_without_thermal_terms_by_ωB97M-V_kJ_per_mol": -34.1, "note": "By ωB97M-V, with the thermal terms, it lies under a neighbouring minimum, and so is no barrier from that side.", "centre": "Si2", "centre's_charge": 1.88, "centre's_neighbours": [{"atoms": "Si2–N5", "group": "NH₂(Si), which leaves", "length_ang": 2.029, "bond_order": 0.37, "charge": -0.93, "hydrogen_bonds_accepted": 0}, {"atoms": "Si2–O1", "group": "OH", "length_ang": 1.688, "bond_order": 0.66, "charge": -0.9, "hydrogen_bonds_accepted": 1, "angle_from_the_leaving_atom": 84}, {"atoms": "Si2–O3", "group": "OH", "length_ang": 1.677, "bond_order": 0.69, "charge": -0.91, "hydrogen_bonds_accepted": 0, "angle_from_the_leaving_atom": 84}, {"atoms": "Si2–O4", "group": "OH", "length_ang": 1.627, "bond_order": 0.8, "charge": -0.98, "hydrogen_bonds_accepted": 1, "angle_from_the_leaving_atom": 92}, {"atoms": "Si2–F7", "group": "F", "length_ang": 1.711, "bond_order": 0.51, "charge": -0.65, "hydrogen_bonds_accepted": 0, "angle_from_the_leaving_atom": 173}], "other_changing_bonds": [{"atoms": "O4–H16", "length_ang": 1.148, "bond_order": 0.48}, {"atoms": "O11–H16", "length_ang": 1.28, "bond_order": 0.37}]}, {"point": "intermediate 3", "what": "an adduct", "molecules": "Si₂H₇NO₃F⁻ + 6 H₂O", "free_energy_at_25_C_kJ_per_mol": {"ωB97M-V": 45.4, "PBE0-D3(BJ)": 42.9, "r²SCAN-D4": 33.3, "LC-ωPBE-D3(BJ)": 50.2, "ωB97M-V in C-PCM": 40.0}, "energy_without_thermal_terms_by_ωB97M-V_kJ_per_mol": -44.9, "centre": "Si2", "centre's_charge": 1.85, "centre's_neighbours": [{"atoms": "Si2–N5", "group": "NH₂(Si), which leaves", "length_ang": 2.11, "bond_order": 0.32, "charge": -0.94, "hydrogen_bonds_accepted": 0}, {"atoms": "Si2–O1", "group": "OH", "length_ang": 1.679, "bond_order": 0.67, "charge": -0.9, "hydrogen_bonds_accepted": 1, "angle_from_the_leaving_atom": 83}, {"atoms": "Si2–O3", "group": "OH", "length_ang": 1.682, "bond_order": 0.69, "charge": -0.93, "hydrogen_bonds_accepted": 0, "angle_from_the_leaving_atom": 83}, {"atoms": "Si2–O4", "group": "O", "length_ang": 1.61, "bond_order": 0.86, "charge": -1.04, "hydrogen_bonds_accepted": 3, "angle_from_the_leaving_atom": 90}, {"atoms": "Si2–F7", "group": "F", "length_ang": 1.718, "bond_order": 0.5, "charge": -0.65, "hydrogen_bonds_accepted": 0, "angle_from_the_leaving_atom": 172}]}, {"point": "saddle 4", "what": "Between the two ends of its descents, Si2–N5 breaks.", "unstable_mode_per_cm": "180i", "that_mode_mostly_changes": ["Si2–N5"], "free_energy_at_25_C_kJ_per_mol": {"ωB97M-V": 44.3, "PBE0-D3(BJ)": 43.3, "r²SCAN-D4": 33.1, "LC-ωPBE-D3(BJ)": 52.1, "ωB97M-V in C-PCM": 37.8}, "energy_without_thermal_terms_by_ωB97M-V_kJ_per_mol": -43.1, "note": "By ωB97M-V, with the thermal terms, it lies under a neighbouring minimum, and so is no barrier from that side.", "centre": "Si2", "centre's_charge": 1.87, "centre's_neighbours": [{"atoms": "Si2–N5", "group": "NH₂(Si), which leaves", "length_ang": 2.344, "bond_order": 0.22, "charge": -0.96, "hydrogen_bonds_accepted": 0}, {"atoms": "Si2–O1", "group": "OH", "length_ang": 1.666, "bond_order": 0.69, "charge": -0.9, "hydrogen_bonds_accepted": 1, "angle_from_the_leaving_atom": 81}, {"atoms": "Si2–O3", "group": "OH", "length_ang": 1.671, "bond_order": 0.7, "charge": -0.92, "hydrogen_bonds_accepted": 0, "angle_from_the_leaving_atom": 80}, {"atoms": "Si2–O4", "group": "O", "length_ang": 1.599, "bond_order": 0.9, "charge": -1.04, "hydrogen_bonds_accepted": 3, "angle_from_the_leaving_atom": 87}, {"atoms": "Si2–F7", "group": "F", "length_ang": 1.691, "bond_order": 0.53, "charge": -0.64, "hydrogen_bonds_accepted": 0, "angle_from_the_leaving_atom": 172}], "other_imaginary_modes_counted_as_real_per_cm": ["22i"]}, {"point": "the products' complex", "molecules": "SiH₂O₃F⁻ + SiH₅N + 6 H₂O", "free_energy_at_25_C_kJ_per_mol": {"ωB97M-V": 6.2, "PBE0-D3(BJ)": -4.6, "r²SCAN-D4": -9.6, "LC-ωPBE-D3(BJ)": 12.1, "ωB97M-V in C-PCM": -7.7}, "energy_without_thermal_terms_by_ωB97M-V_kJ_per_mol": -75.7, "centre": "Si2", "centre's_charge": 1.92, "centre's_neighbours": [{"atoms": "Si2–N5", "group": "NH₂(Si), which leaves", "length_ang": 3.665, "bond_order": 0, "charge": -1.0, "hydrogen_bonds_accepted": 1}, {"atoms": "Si2–O1", "group": "OH", "length_ang": 1.646, "bond_order": 0.72, "charge": -0.93, "hydrogen_bonds_accepted": 1}, {"atoms": "Si2–O3", "group": "OH", "length_ang": 1.637, "bond_order": 0.76, "charge": -0.95, "hydrogen_bonds_accepted": 0}, {"atoms": "Si2–O4", "group": "O", "length_ang": 1.587, "bond_order": 0.93, "charge": -1.05, "hydrogen_bonds_accepted": 3}, {"atoms": "Si2–F7", "group": "F", "length_ang": 1.63, "bond_order": 0.59, "charge": -0.61, "hydrogen_bonds_accepted": 0}]}], "barrier": {"at_25_C_kJ_per_mol": {"ωB97M-V": 66.9, "PBE0-D3(BJ)": 57.0, "r²SCAN-D4": 48.0, "LC-ωPBE-D3(BJ)": 68.7, "ωB97M-V in C-PCM": 54.7}, "range_over_the_methods_kJ_per_mol": 20.7, "that_range_as_percent_of_ωB97M-V's_barrier": 31, "by_ωB97M-V_it_runs": "from the separate reactants to saddle 2", "its_parts_by_ωB97M-V_kJ_per_mol": {"energy_in_a_vacuum": -103.6, "the_continuum": 81.7, "zero_point_energy": 14.7, "thermal_enthalpy": -12.8, "minus_T_times_entropy": 86.9}, "the_same_rise_by_the_structures'_B3LYP-D4_kJ_per_mol": 73.4}, "rates": [{"celsius": 25, "barrier_by_ωB97M-V_kJ_per_mol": 66.9, "log10_of_the_rate_per_second_with_1_mol_per_L_of_etchant": {"ωB97M-V": 1.1, "PBE0-D3(BJ)": 2.8, "r²SCAN-D4": 4.4, "LC-ωPBE-D3(BJ)": 0.8, "ωB97M-V in C-PCM": 3.2}, "log10_of_the_dilute_rate_constant_from_the_separate_reactants_by_ωB97M-V_L_per_mol_s": 1.1}, {"celsius": 80, "barrier_by_ωB97M-V_kJ_per_mol": 82.0, "log10_of_the_rate_per_second_with_1_mol_per_L_of_etchant": {"ωB97M-V": 0.7, "PBE0-D3(BJ)": 2.2, "r²SCAN-D4": 3.5, "LC-ωPBE-D3(BJ)": 0.5, "ωB97M-V in C-PCM": 2.5}}], "net_reaction": {"about": "That bond's reaction with the neutral reagent, between separate molecules in the continuum with no explicit water, each at 1 mol/L but for water, which is pure. Against eight measured equilibria, ωB97M-V's net reactions are 28 kJ/mol (109%) too favourable for the four in which HF replaces a borate's OH, and 6 (47%) off on average for the rest. Against the NBS tables (Wagman et al., J. Phys. Chem. Ref. Data 11, Suppl. 2, 1982), ωB97M-V in SMD hydrates a lone HF 14 kJ/mol (43%) too weakly, and a water 4 kJ/mol (16%) too strongly, which by itself makes the side with HF too high.", "smiles": "F + O[Si](O)(O)N[SiH3] >> N[SiH3] + O[Si](O)(O)F", "free_energy_at_25_C_kJ_per_mol": {"ωB97M-V": -71.6, "PBE0-D3(BJ)": -68.0, "r²SCAN-D4": -76.7, "LC-ωPBE-D3(BJ)": -66.6, "CCSD(T)": -71.5, "ωB97M-V in C-PCM": -73.3}, "energy_without_thermal_terms_by_ωB97M-V_kJ_per_mol": -62.4}, "other_saddles_or_held_points": {"about": "These are the structures' own B3LYP-D4 energies, with no thermal terms, above the reactants' complex. None is on the paths above.", "list": [{"between": ["the products' complex", "intermediate 1"], "is_a_saddle": true, "energy_kJ_per_mol": 82.0, "changing_bonds_ang": ["Si–N 1.96", "N–H 1.24", "O–H 1.28"]}, {"between": ["the reactants' complex", "intermediate 3"], "is_a_saddle": true, "energy_kJ_per_mol": 84.7, "changing_bonds_ang": ["Si–F 2.28"]}]}, "starts_in_the_search": 9694, "series": ["Si–NHSiH₃, with NH₂ or OH on the centre, in which what changes is the number of OH groups on the centre", "Si–NHSiH₃, with OH or F on the centre, in which what changes is the number of F groups on the centre", "Si(OH)–NHSiH₃, with OH or NHSiH₃ on the centre, in which what changes is the number of NHSiH₃ groups on the centre", "Si(OH)₃ bound to N, in which what changes is the group that leaves", "Si(OH)₃ bound to SiH₃ through a bridge, in which what changes is the bridge", "Si(OH)₃–NHSiH₃ with each etchant"], "structures_ang": {"the separate cluster": ["O 0.000 -0.064 -2.437", "Si -0.489 0.270 -0.905", "O 0.130 1.678 -0.326", "O -2.114 0.338 -1.137", "N 0.019 -0.865 0.258", "Si 0.918 -0.615 1.723", "H 0.947 -0.204 -2.588", "H -0.049 2.507 -0.793", "H -2.675 0.465 -0.358", "H -0.240 -1.836 0.075", "H 2.266 -0.049 1.460", "H 1.068 -1.937 2.377", "H 0.219 0.311 2.650"], "the reactants' complex": ["O -1.274 0.579 1.008", "Si -1.241 1.079 -0.553", "O -0.174 0.210 -1.461", "O -0.776 2.650 -0.638", "N -2.786 0.863 -1.247", "Si -3.198 0.064 -2.728", "F 0.564 1.360 2.565", "O 2.544 0.907 -1.066", "O 2.850 -1.495 0.306", "O 0.358 -2.340 -0.780", "O 1.648 -0.957 2.743", "O -0.696 -2.066 1.687", "O 1.599 2.864 0.683", "H -0.560 0.919 1.642", "H -0.041 -0.755 -1.265", "H 0.085 2.858 -0.183", "H -3.576 1.254 -0.730", "H -4.667 0.175 -2.902", "H -2.525 0.678 -3.902", "H -2.823 -1.374 -2.713", "H 2.765 0.093 -0.552", "H 1.619 0.737 -1.346", "H 2.092 -1.914 -0.152", "H 2.504 -1.310 1.210", "H -0.079 -2.392 0.113", "H 0.036 -3.098 -1.290", "H 2.056 -1.085 3.612", "H 1.272 -0.026 2.739", "H -1.063 -1.181 1.459", "H 0.130 -1.836 2.169", "H 1.287 2.328 1.460", "H 2.068 2.211 0.111"], "saddle 1": ["O -2.121 -1.079 -2.389", "Si -1.410 -0.042 -1.269", "O -1.488 -1.035 0.076", "O 0.104 0.074 -1.945", "N -2.503 1.270 -1.400", "Si -2.548 2.764 -0.536", "F -0.585 1.339 0.246", "O 0.107 0.866 2.729", "O 3.254 -0.487 0.191", "O 1.848 -2.105 -1.642", "O 1.715 -1.297 2.372", "O 0.426 -3.032 0.576", "O 1.885 1.807 -0.592", "H -1.639 -1.896 -2.574", "H -1.223 -0.582 0.889", "H 0.736 0.715 -1.552", "H -3.236 1.142 -2.096", "H -3.738 3.476 -1.097", "H -2.802 2.653 0.922", "H -1.396 3.672 -0.763", "H -0.193 1.099 1.812", "H -0.705 0.693 3.227", "H 2.869 -1.073 -0.500", "H 2.794 -0.767 1.015", "H 1.393 -2.564 -0.897", "H 1.223 -1.382 -1.870", "H 2.100 -1.559 3.222", "H 1.113 -0.531 2.570", "H -0.327 -2.448 0.341", "H 0.898 -2.517 1.269", "H 1.041 1.784 -0.088", "H 2.410 1.044 -0.249"], "intermediate 1": ["O -0.250 0.440 1.732", "Si -0.219 1.358 0.308", "O -1.973 1.383 0.271", "O -0.160 0.580 -1.201", "N -0.017 3.080 0.375", "Si 1.457 3.969 0.414", "F 1.557 1.206 0.381", "O -3.382 -0.859 0.822", "O 0.562 -2.199 1.734", "O -0.783 -1.955 -2.129", "O -1.659 -2.985 0.272", "O 1.929 -2.557 -2.288", "O 2.591 -1.352 0.071", "H -1.145 0.321 2.081", "H -2.346 1.785 -0.525", "H 0.745 0.488 -1.533", "H -0.872 3.633 0.404", "H 2.323 3.744 -0.775", "H 2.291 3.712 1.618", "H 1.097 5.414 0.430", "H -2.878 -0.026 0.615", "H -3.652 -0.765 1.748", "H -0.198 -2.574 1.226", "H 0.321 -1.246 1.812", "H 0.157 -2.226 -2.252", "H -0.705 -1.033 -1.792", "H -2.289 -2.272 0.529", "H -1.348 -2.704 -0.623", "H 2.365 -2.098 -3.021", "H 2.222 -2.076 -1.470", "H 2.339 -0.406 0.112", "H 1.920 -1.781 0.658"], "saddle 2": ["O 2.073 -0.112 0.127", "Si 1.192 -1.153 1.124", "O 1.769 -2.668 1.565", "O -0.302 -0.629 1.684", "N 0.443 -1.932 -0.440", "Si 1.388 -2.026 -1.924", "F 1.928 -0.453 2.526", "O -3.046 1.504 0.275", "O 0.745 1.969 -1.234", "O -0.814 3.166 0.720", "O -1.780 -0.790 -0.667", "O -0.335 1.726 3.050", "O -1.300 0.822 -2.731", "H 2.708 0.441 0.606", "H 2.250 -2.661 2.406", "H -1.027 -0.667 1.022", "H 0.141 -2.879 -0.188", "H 1.362 -0.730 -2.632", "H 0.755 -3.052 -2.793", "H 2.792 -2.437 -1.678", "H -2.606 0.680 -0.037", "H -2.303 2.133 0.415", "H 1.186 1.203 -0.807", "H -0.216 2.762 0.044", "H -1.560 0.192 -1.997", "H -0.574 2.725 1.567", "H -2.450 -1.478 -0.791", "H -0.680 -1.368 -0.646", "H 0.548 1.840 3.432", "H -0.302 0.842 2.602", "H -2.032 1.453 -2.790", "H 0.048 1.575 -1.810"], "intermediate 2": ["O 1.917 -0.498 -0.050", "Si 0.674 -1.434 0.544", "O 0.841 -3.097 0.617", "O -0.806 -0.733 0.777", "N 0.185 -1.759 -1.403", "Si -0.865 -3.165 -1.766", "F 1.121 -1.237 2.175", "O -2.796 2.415 0.176", "O 0.752 1.727 -1.462", "O 1.012 2.910 1.053", "O -1.640 0.582 -1.265", "O -1.124 1.586 2.237", "O 3.154 1.310 1.600", "H 2.406 0.036 0.622", "H 1.087 -3.430 1.492", "H -1.232 -0.286 -0.039", "H -0.284 -0.889 -1.709", "H -0.020 -4.368 -1.886", "H -1.545 -2.903 -3.057", "H -1.873 -3.296 -0.697", "H -2.369 1.722 -0.440", "H -2.515 3.274 -0.173", "H 1.281 0.979 -1.114", "H 0.883 2.592 0.126", "H 3.158 1.090 2.543", "H 0.273 2.479 1.548", "H -2.226 0.249 -1.959", "H 1.057 -1.815 -1.940", "H -0.946 0.695 1.850", "H -1.783 1.962 1.606", "H 2.400 1.948 1.487", "H -0.178 1.351 -1.491"], "saddle 3": ["O 2.423 -0.021 0.021", "Si 1.399 -1.041 0.892", "O 1.799 -2.663 1.041", "O -0.068 -0.487 1.326", "N 0.722 -1.600 -0.936", "Si -0.401 -3.000 -1.001", "F 2.153 -0.643 2.376", "O -2.791 2.374 0.228", "O 1.071 1.977 -1.446", "O -0.176 3.425 0.578", "O -1.964 -0.188 -0.158", "O -0.090 1.745 2.785", "O -1.173 0.718 -2.471", "H 3.049 0.462 0.582", "H 2.225 -2.884 1.881", "H -0.968 -0.385 0.621", "H 0.295 -0.778 -1.377", "H 0.421 -4.201 -1.255", "H -1.343 -2.789 -2.123", "H -1.136 -3.124 0.270", "H -2.544 1.419 0.107", "H -1.923 2.823 0.327", "H 1.571 1.277 -0.972", "H 0.294 2.928 -0.133", "H -1.562 0.306 -1.635", "H -0.063 2.875 1.389", "H -2.640 -0.868 -0.031", "H 1.555 -1.803 -1.500", "H -0.057 0.878 2.287", "H 0.722 1.763 3.313", "H -1.111 0.000 -3.118", "H 0.312 1.506 -1.866"], "intermediate 3": ["O 1.487 0.135 -0.447", "Si 0.648 -0.804 0.664", "O 1.260 -2.320 1.056", "O -0.873 -0.427 1.038", "N -0.017 -1.814 -1.065", "Si 1.197 -2.166 -2.324", "F 1.417 -0.067 2.012", "O -2.553 -2.419 1.485", "O -0.291 1.746 -1.898", "O 0.104 3.409 0.345", "O -2.518 0.571 -0.738", "O -1.148 1.866 2.271", "O 2.679 2.482 0.420", "H 2.005 0.877 -0.056", "H 1.778 -2.309 1.874", "H -1.907 0.143 -0.055", "H -0.476 -2.665 -0.727", "H 2.495 -2.474 -1.694", "H 1.289 -0.992 -3.215", "H 0.748 -3.344 -3.108", "H -2.111 -3.020 2.102", "H -1.893 -1.676 1.336", "H 0.380 1.144 -1.503", "H -0.099 2.920 -0.486", "H 1.779 2.898 0.474", "H -0.369 2.898 1.048", "H -2.947 -0.165 -1.198", "H -0.771 -1.237 -1.451", "H -1.049 0.955 1.836", "H -2.101 2.036 2.285", "H 3.006 2.472 1.332", "H -1.147 1.346 -1.616"], "saddle 4": ["O 1.501 0.130 -0.366", "Si 0.680 -0.748 0.788", "O 1.251 -2.287 1.100", "O -0.854 -0.408 1.084", "N -0.067 -1.874 -1.128", "Si 1.141 -2.176 -2.372", "F 1.434 -0.032 2.122", "O -2.531 -2.415 1.512", "O -0.264 1.699 -1.887", "O 0.115 3.425 0.307", "O -2.503 0.564 -0.714", "O -1.182 1.934 2.253", "O 2.678 2.482 0.426", "H 2.018 0.894 -0.011", "H 1.784 -2.334 1.908", "H -1.891 0.146 -0.031", "H -0.483 -2.724 -0.741", "H 2.424 -2.552 -1.741", "H 1.291 -0.949 -3.182", "H 0.725 -3.289 -3.267", "H -2.008 -3.133 1.896", "H -1.873 -1.673 1.364", "H 0.395 1.101 -1.468", "H -0.082 2.915 -0.513", "H 1.783 2.911 0.463", "H -0.376 2.940 1.016", "H -2.932 -0.178 -1.164", "H -0.844 -1.304 -1.470", "H -1.072 1.018 1.846", "H -2.136 2.103 2.240", "H 3.004 2.499 1.338", "H -1.127 1.316 -1.604"], "the products' complex": ["O 1.991 0.424 1.128", "Si 0.763 -0.559 1.614", "O 0.948 -2.040 0.942", "O -0.689 0.058 1.444", "N 1.742 1.026 -1.541", "Si 2.353 -0.251 -2.559", "F 1.123 -0.757 3.192", "O -1.204 -3.008 -0.352", "O -1.265 -1.291 -2.526", "O -1.274 0.953 -0.987", "O 1.619 3.000 2.296", "O -1.152 2.498 2.391", "O -2.805 -1.522 1.358", "H 1.973 0.661 0.150", "H 0.168 -2.426 0.456", "H 1.860 2.137 1.899", "H 0.722 1.149 -1.538", "H 3.833 -0.209 -2.476", "H 1.958 -0.138 -3.989", "H 1.854 -1.543 -2.038", "H -1.243 -2.463 -1.174", "H -1.881 -2.600 0.238", "H -2.104 -1.344 -3.009", "H -2.111 1.438 -0.938", "H -2.018 -0.906 1.460", "H -1.085 0.636 -0.054", "H 0.639 2.946 2.363", "H 2.170 1.942 -1.691", "H -1.610 2.971 1.680", "H -1.010 1.571 2.035", "H -2.946 -1.906 2.235", "H -1.319 -0.446 -2.009"]}, "run_times": ["search by a learned potential (OrbMol-v2) plus a model of solvation (32 atoms): 792 s on 32 vCPUs (AMD EPYC).", "convergence of saddles, with the descents to their ends, by B3LYP-D4 in C-PCM water, in PySCF, 6 runs (32 atoms): 476 to 2,198 s each on 16 vCPUs (AMD EPYC).", "relaxation of the lowest candidates by B3LYP-D4 in C-PCM water, in PySCF, 6 runs (32 atoms): 57 to 782 s each on 16 vCPUs (AMD EPYC, Intel Xeon).", "vibrations by B3LYP-D4 in C-PCM water, in PySCF, 9 runs (32 atoms): 733 to 1,213 s each on 32 vCPUs (AMD EPYC, Intel Xeon).", "def2-TZVPD single points in PySCF, in four functionals in SMD water, and in ωB97M-V also in C-PCM and a vacuum, 11 runs (32 atoms): 880 to 1,101 s each on 8 vCPUs (AMD EPYC, Intel Xeon).", "search by a learned potential (OrbMol-v2) plus a model of solvation, 2 runs (13 to 19 atoms): 157 to 645 s each on 16 vCPUs (AMD EPYC).", "relaxation of the lowest candidates by B3LYP-D4 in C-PCM water, in PySCF, 5 runs (2 to 19 atoms): 12 to 289 s each on 4 vCPUs (AMD EPYC).", "vibrations by B3LYP-D4 in C-PCM water, in PySCF, 4 runs (2 to 13 atoms): 7 to 272 s each on 4 vCPUs (AMD EPYC).", "vibrations by B3LYP-D4 in C-PCM water, in PySCF (19 atoms): 385 s on 16 vCPUs (AMD EPYC).", "search by a learned potential (OrbMol-v2) plus a model of solvation, 3 runs (2 to 8 atoms): 11 to 142 s each on 4 vCPUs (AMD EPYC).", "def2-TZVPD single points in PySCF, in four functionals in SMD water, and in ωB97M-V also in C-PCM and a vacuum, 5 runs (2 to 19 atoms): 11 to 246 s each on 4 vCPUs (AMD EPYC)."]}